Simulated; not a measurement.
{"formula": "C3H2AgN3O3", "space_group": "P2_1/c", "property": "band gap under pressure", "method": {"name": "r²SCAN+rVV10, from cells of slightly less and more volume with the shape and atoms relaxed, at 0 K", "program": "dft", "known_error": "In our tests of r²SCAN on nine mostly stiff crystals without moments, the gap's dE/d ln V was on average 1.0 eV from the measured one and its dE/dP 7 meV per GPa, though a soft crystal's error per GPa can be many times that."}, "notes": ["The remaining notes are on the crystal's structure and ground state.", "r²SCAN+rVV10 puts Cu's and Ag's filled d levels too high, so such a compound's gap is typically 0.6 to 1.1 eV too narrow, and can close."], "structure": {"cell": {"a": 3.418, "b": 15.458, "c": 9.511, "beta": 97.01}, "sites": [["Ag", "4e", 0.2441, 0.0751, 0.1745], ["C", "4e", 0.2506, 0.0852, 0.6535], ["C", "4e", 0.4171, 0.1478, 0.7591], ["C", "4e", 0.3995, 0.6175, 0.6115], ["O", "4e", 0.2107, 0.231, 0.134], ["O", "4e", 0.2899, 0.0052, 0.6817], ["O", "4e", 0.4272, 0.7158, 0.1634], ["N", "4e", 0.0578, 0.1118, 0.5323], ["N", "4e", 0.2655, 0.5887, 0.5031], ["N", "4e", 0.4013, 0.2366, 0.7425], ["H", "4e", 0.0283, 0.1759, 0.5126], ["H", "4e", 0.0652, 0.568, 0.0406]], "relaxed_in": "r²SCAN+rVV10", "starting_structure": "a measured one from the Crystallography Open Database"}, "values": {"gap_slope_with_pressure_meV_per_GPa": -53.5, "gap_slope_with_log_volume_eV": 1.44, "least_direct_gap_slope_with_log_volume_eV": 2.03, "hydrostatic_bulk_modulus_GPa": 26.9}, "ground_state": {"method": "r²SCAN+rVV10", "program": "dft", "energy_above_hull_meV_per_atom": 456, "band_gap_eV": 2.53, "magnetic_order": "none"}, "notes_on_the_results": {"notes": ["With 2% less and more volume (steps of 0.02 in ln V), and the shape and atoms relaxed, the pressure changes by +0.58 and −0.49 GPa, which is a bulk modulus of 26.9 GPa. Each 1% of volume changes a by 0.56%, b by 0.11% and c by 0.41%, and the angles too.", "The r²SCAN+rVV10 gap changes by −26 meV when squeezed and by +31 meV when stretched, so dE/d ln V is 1.44 eV and dE/dP is −53.5 meV per GPa.", "The least direct gap changes by −40 meV when squeezed and by +42 meV when stretched, so its dE/d ln V is 2.03 eV and its dE/dP is −75.7 meV per GPa."]}, "run_times": {"this_property": ["r²SCAN+rVV10 relaxation in a fixed cell, 9 runs (48 atoms, 88 k-points): from 47 s (6 steps) to 1.9 min (5 steps) on 16 vCPUs, summing to 10 min.", "r²SCAN+rVV10 single point with band energies, 3 runs (48 atoms, 20 k-points, bands at 37 k-points): 13 to 14 s each on 16 vCPUs (AMD EPYC), summing to 40 s.", "Together these used 3.0 vCPU-hours."]}}